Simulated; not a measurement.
{"property": "formation energy and charge levels of a defect in a 2D semiconductor or insulator", "host": "monolayer WS₂ (2H)", "formula": "WS2", "defect": "an interstitial of Si inside the layer", "symbol": "Si_i", "series": ["Interstitials in monolayer WS₂, with what is put in changing", "Monolayers with Si as an interstitial, with the host changing"], "method": "Plane-wave PAW DFT in our DFT code, on a free-standing monolayer that repeats only in its plane, with no symmetry and no vibrations. r²SCAN+rVV10 made 101 rough relaxations in a cell of 48 sites at one k-point, from different sites, remade bonds, random moves and net spins, and from the lowest neutral shapes among 120 relaxations in the learned potential PET-MAD and in another. r²SCAN+rVV10 relaxed the lowest few at each charge in the main cell of 108 sites at Γ, and HSE06, which has no dispersion here, relaxed the lowest few of those, and each charge's shape at the next. r²SCAN+rVV10 also tried HSE06's lowest. rev-vdW-DF2 relaxed only r²SCAN+rVV10's lowest, or failing that HSE06's. Each of these three functionals has its own lattice, which is held. Forces were brought under 0.025 eV/Å. The charges from −2 to +2 were tried. The screened hybrid is a single point on HSE06's structure. It is r²SCAN with a share of exact exchange that follows the sheet's calculated screening, from 7% at short range to 100% at long range. Spin–orbit coupling is only in the values that name it, which are single points with any moment along the normal. Each listed charge's lowest state in the main cell was tested by our DFT code's search for lower electronic states. A charged cell is corrected to a lone defect by our own form of the dielectric-slab correction (after Komsa and others, Phys. Rev. X 4, 031044), with r²SCAN+rVV10's static polarisabilities and the far atoms' potentials.", "lab_check_and_known_error": "This kind missed its lab check for levels, sites and ionisation energies, and passed it for the type of doping. The levels were measured by tunnelling in Mo and W dichalcogenides on substrates, while these sheets are free, and are themselves uncertain by 0.1 to 0.35 eV. With spin–orbit shifts added, HSE06's one-electron levels missed 21 measured depths by 0.30 eV on average (14% of the gap, against a mark of 10%), mostly by being shallower, and ordered 87% of clearly different pairs rightly. Its charge transition levels missed 12 by 0.29 eV (15%), the screened hybrid's by 0.27 (14%), and both ordered only 55% rightly. HSE06 had the measured type of doping in 24 of 26 cases, and the site, shape or spin in 10 of 14, some of them measured on thicker crystals, and two hosts' ionisation energies missed by 3% on average. Before doubtful measurements were set aside those were 25 of 29, 10 of 15 and, for three hosts, 6%. No formation energy was checked against a measurement. In r²SCAN+rVV10, and mostly in Mo and W dichalcogenides, a cell about twice as large moved formation energies and levels by 0.02 eV on average (under 1% of the mean energy or gap), though a shallow carrier's can move by 0.2. In that functional VASP repeated 49 formation energies to 0.02 eV on average (0.7% of their mean size), and 99 levels to under 0.01 eV (0.3% of the gap). In 59 cases from across this kind, a search with three times the starts found an HSE06 state that was over 0.1 eV lower (4% of a typical gap) at 10 of 195 charges, by up to 0.85 eV, though at none in a Mo or W dichalcogenide.", "definitions": "A defect counts as named while its guests stay near their sites and no other atom leaves its own by most of a bond. Other defects of the same atoms, such as swaps, weren't searched in full. Charge transition levels are thermodynamic, between the lowest shapes and spins found at each charge, and include the weakly screened energy of charging a sheet in vacuum. Of the band gaps, only the screened hybrid's and G₀W₀'s have that energy too, so a level just beyond another method's edge (a negative depth) can be inside a free sheet's gap. The screened hybrid's depths can be a few tenths of an eV too large, as its gap is mostly wider than G₀W₀'s and lacks spin–orbit coupling. A substrate or a dielectric would narrow the gap, and make donors and acceptors shallower. A carrier spreads over the cell if its mean weight on the outer half of the atoms is over 60% of that on all. A charge that is only such a carrier isn't counted, and a method that doesn't hold a charge has no value for its levels. A defect that is positive at mid-gap acts as a donor, and one that is negative as an acceptor, while a neutral one may still be a deep trap. There two charges are given where a level lies within 0.1 eV, and a neutral defect's spread carrier counts as given up. The screening length is 2π times the in-plane polarisability. One-electron levels are Kohn–Sham eigenvalues above that method's valence band, aligned by the far atoms with no charge correction. They're among the ten bands on either side of the last filled one, less those that spread over the cell. Without spin or spin–orbit coupling each holds two electrons. HSE06's solid reservoirs have r²SCAN+rVV10's cells, which are scaled to its own minimum unless they hold layers, chains or molecules. In a limit that is rich in one of the host's elements, the monolayer sets the other's, and no further compound is considered. A method in which the monolayer is unstable against its elements has no such limits. Heights count from the bent sheet, and nearest atoms are in Å from the defect's middle, with z along the normal. Moments are Hirshfeld's. A small v is a vacancy.", "notes": ["In HSE06 and r²SCAN+rVV10 neutral Si_i is metastable, since the same atoms are lower as another defect, which is described at the end. No barrier between them was calculated, and no other neutral value is of that form.", "In HSE06 the level to the charge +2 lies well inside the valence band, and isn't listed.", "In r²SCAN+rVV10 the level to the charge -2 lies well inside the conduction band, and isn't listed.", "In HSE06 the charge -1 is stable over less than 0.15 eV, which is within the method's error."], "host_values": {"lattice_constants_Å": {"HSE06": [3.159], "r²SCAN+rVV10": [3.17], "rev-vdW-DF2": [3.173]}, "bonds_in_HSE06_Å": {"W–S": [2.4]}, "band_gap_eV": {"HSE06": 2.36, "screened hybrid": 2.93, "r²SCAN+rVV10": 1.97, "rev-vdW-DF2": 1.86, "r²SCAN+rVV10 with spin–orbit coupling": 1.71, "G₀W₀ from r²SCAN, on HSE06's structure": 2.7}, "valence_band_from_the_vacuum_eV": {"HSE06": -6.11, "screened hybrid": -6.43, "r²SCAN+rVV10": -5.95, "rev-vdW-DF2": -5.93, "r²SCAN+rVV10 with spin–orbit coupling": -5.72}, "static_screening_length_in_r²SCAN+rVV10_Å": 37.7, "formation_energy_eV_per_formula_unit": {"HSE06": -2.74, "r²SCAN+rVV10": -2.55, "rev-vdW-DF2": -2.49}}, "formation_energy_when_neutral_eV": {"caution": "Some of these results are doubtful; see the notes after them.", "from diamond-structure Si": {"HSE06": 5.17, "r²SCAN+rVV10": 5.13, "rev-vdW-DF2": 5.15}, "notes_on_the_results": {"caution": ["At the charge 0 the same atoms were 2.2 eV lower as another defect, in HSE06, which isn't counted."]}}, "energy_released_as_the_free_neutral_atom_joins_the_sheet_eV": {"HSE06": -0.6, "r²SCAN+rVV10": -0.32, "rev-vdW-DF2": -0.52}, "charge_with_the_Fermi_level_at_mid_gap": {"HSE06": "0", "screened hybrid": "0", "r²SCAN+rVV10": "0", "rev-vdW-DF2": "0"}, "charges_stable_within_the_gap": {"HSE06": [1, 0, -1], "screened hybrid": [1, 0, -1]}, "charge_transition_levels": [{"transition": "(+1/0)", "caution": "Some of these results are doubtful; see the notes after them.", "from_the_vacuum_eV": {"HSE06": -5.67, "screened hybrid": -5.69, "r²SCAN+rVV10": -5.67, "rev-vdW-DF2": -5.6, "r²SCAN+rVV10 with spin–orbit coupling": -5.63}, "above_the_valence_band_eV": {"HSE06": 0.45, "screened hybrid": 0.74, "r²SCAN+rVV10": 0.28, "rev-vdW-DF2": 0.33, "r²SCAN+rVV10 with spin–orbit coupling": 0.09}, "below_the_conduction_band_eV": {"HSE06": 1.92, "screened hybrid": 2.19, "r²SCAN+rVV10": 1.69, "rev-vdW-DF2": 1.54, "r²SCAN+rVV10 with spin–orbit coupling": 1.62}, "notes_on_the_results": {"caution": ["At the charge +1 the same atoms were 0.3 eV lower as another defect, in r²SCAN+rVV10's rough search, which isn't counted. At the charge 0 the same atoms were 2.2 eV lower as another defect, in HSE06, which isn't counted."]}}, {"transition": "(0/-1)", "caution": "Some of these results are doubtful; see the notes after them.", "from_the_vacuum_eV": {"HSE06": -3.85, "screened hybrid": -3.87, "r²SCAN+rVV10": -3.93, "rev-vdW-DF2": -4.16, "r²SCAN+rVV10 with spin–orbit coupling": -3.94}, "above_the_valence_band_eV": {"HSE06": 2.27, "screened hybrid": 2.56, "r²SCAN+rVV10": 2.03, "rev-vdW-DF2": 1.77, "r²SCAN+rVV10 with spin–orbit coupling": 1.79}, "below_the_conduction_band_eV": {"HSE06": 0.09, "screened hybrid": 0.37, "r²SCAN+rVV10": -0.05, "rev-vdW-DF2": 0.09, "r²SCAN+rVV10 with spin–orbit coupling": -0.08}, "notes_on_the_results": {"caution": ["At the charge 0 the same atoms were 2.2 eV lower as another defect, in HSE06, which isn't counted. At the charge -1 the same atoms were 0.6 eV lower as another defect, in r²SCAN+rVV10's rough search, which isn't counted."]}}], "agreement_of_the_methods": "HSE06, r²SCAN+rVV10 and rev-vdW-DF2 agree on the sign of the formation energy from the elements, and span 0.04 eV, or 1% of the largest. HSE06, screened hybrid, r²SCAN+rVV10 and rev-vdW-DF2 agree on its charge at mid-gap. From the vacuum, the 4 functionals' (+1/0) levels span 0.09 eV, or 4% of HSE06's gap. From the vacuum, the 4 functionals' (0/-1) levels span 0.31 eV, or 13% of HSE06's gap.", "states": [{"charge": 1, "method": "HSE06", "net_spin_μB": 1, "structure": "One W lies 1.05 Å along the normal from a site of W, with 3 S at 2.24 and 2.26 (×2) Å, 1 Si at 2.33 Å and 6 W at 3.32 (×3), 3.34 and 3.39 (×2) Å. From it, that site's other neighbours are 3 S at 3.45 and 3.54 (×2) Å. One Si lies 1.28 Å along the normal from a site of W, with 3 S at 2.11 (×2) and 2.13 Å and 1 W at 2.33 Å.", "largest_moments_μB": ["W 0.66", "W 0.05"], "Bader_charges_e": ["W +0.73", "Si +2.39"], "one_electron_levels_in_the_gap_eV": {"HSE06": ["0.22: up, filled, 69% on W, 30% on S", "1.17: up, empty, 66% on W, 32% on S", "0.01: down, filled, 60% on W, 37% on S", "1.42: down, empty, 66% on W, 32% on S", "1.72: down, empty, 65% on W, 32% on S"], "r²SCAN+rVV10 with spin–orbit coupling": ["0.18: filled", "0.53: empty", "0.82: empty", "1.09: empty"]}, "charge_correction_eV": 0.8, "nearest_atoms": ["W -0.04 -0.02 -1.08", "Si 0.04 0.02 1.25", "S 1.79 -1.03 1.78", "S 0.00 2.06 1.78", "S -1.76 -1.02 1.73", "S -1.87 -1.08 -1.81", "S 0.05 2.11 -1.82", "S 1.85 -1.02 -1.82", "W -1.59 2.73 -0.04", "W 1.58 -2.75 -0.04", "W -3.18 0.01 -0.04", "W -1.58 -2.77 -0.04", "W 3.19 0.00 -0.02", "W 1.60 2.76 -0.02", "S 3.16 1.82 1.53", "S 0.00 -3.65 1.51", "S -3.16 1.83 1.51", "S -3.19 1.84 -1.59", "S 0.00 -3.68 -1.59"], "next_states_found": [{"higher_by_eV": {"HSE06": 0.3}, "net_spin_μB": 3, "structure": "One W lies 1.26 Å along the normal from a site of W, with 3 S at 2.26 Å, 1 Si at 2.34 Å and 6 W at 3.44 Å. From it, that site's other neighbours are 3 S at 3.62 Å. One Si lies 1.08 Å along the normal from a site of W, with 3 S at 2.13 Å and 1 W at 2.34 Å."}]}, {"charge": 0, "method": "HSE06", "net_spin_μB": 2, "structure": "One W lies 1.16 Å along the normal from a site of W, with 3 S at 2.26 Å, 1 Si at 2.32 Å and 6 W at 3.40 Å. From it, that site's other neighbours are 3 S at 3.56 Å. One Si lies 1.16 Å along the normal from a site of W, with 3 S at 2.13 Å and 1 W at 2.32 Å.", "largest_moments_μB": ["W 1.27", "S 0.07", "S 0.07", "S 0.07"], "Bader_charges_e": ["W +0.68", "Si +2.29"], "one_electron_levels_in_the_gap_eV": {"HSE06": ["0.27: up, filled, 62% on W, 34% on S", "0.54 (×2): up, filled, 68% on W, 30% on S", "0.35: down, filled, 62% on W, 34% on S", "2.18 (×2): down, empty, 63% on W, 34% on S"], "r²SCAN+rVV10 with spin–orbit coupling": ["0.11: filled", "0.18: filled", "0.39: filled", "0.47: filled", "1.44: empty", "1.53: empty"]}, "nearest_atoms": ["W 0.00 0.00 -1.20", "Si 0.00 0.00 1.12", "S -1.77 -1.02 1.72", "S 0.00 2.04 1.72", "S 1.77 -1.02 1.72", "S 0.00 2.18 -1.82", "S 1.89 -1.09 -1.82", "S -1.88 -1.09 -1.82", "W -1.60 2.77 -0.05", "W 1.60 -2.77 -0.05", "W 3.20 0.00 -0.05", "W 1.60 2.77 -0.05", "W -3.20 0.00 -0.05", "W -1.60 -2.77 -0.05", "S -3.16 1.82 1.50", "S 3.16 1.82 1.50", "S 0.00 -3.64 1.50", "S 3.19 1.84 -1.59", "S -3.19 1.84 -1.59", "S 0.00 -3.68 -1.59"]}, {"charge": -1, "method": "HSE06", "net_spin_μB": 1, "structure": "One W lies 1.11 Å along the normal and 0.16 Å sideways from a site of W, with 3 S at 2.26 (×2) and 2.28 Å, 1 Si at 2.29 Å and 6 W at 3.23 (×2), 3.40 (×2) and 3.50 (×2) Å. From it, that site's other neighbours are 3 S at 3.54 (×2) and 3.58 Å. One Si lies 1.17 Å along the normal and 0.09 Å sideways from a site of W, with 3 S at 2.13 (×2) and 2.15 Å and 1 W at 2.29 Å.", "largest_moments_μB": ["W 0.71", "W 0.06", "W 0.06", "S 0.05"], "Bader_charges_e": ["W +0.57", "Si +2.25"], "one_electron_levels_in_the_gap_eV": {"HSE06": ["0.48: up, filled, 63% on W, 34% on S", "0.99: up, filled, 69% on W, 29% on S", "1.21: up, filled, 65% on W, 32% on S", "0.53: down, filled, 62% on W, 34% on S", "1.47: down, filled, 64% on W, 33% on S"], "r²SCAN+rVV10 with spin–orbit coupling": ["0.31: filled", "0.35: filled", "0.83: filled", "1.01: filled", "1.28: filled", "1.66: empty"]}, "charge_correction_eV": 0.79, "nearest_atoms": ["W 0.00 -0.04 -1.15", "Si 0.00 0.04 1.14", "S 1.81 -0.89 1.77", "S -1.81 -0.89 1.77", "S 0.00 2.11 1.72", "S 1.94 -0.94 -1.86", "S -1.94 -0.94 -1.86", "S 0.00 2.16 -1.75", "W -1.60 2.87 -0.03", "W 1.60 2.87 -0.03", "W 1.68 -2.58 -0.08", "W -1.68 -2.58 -0.08", "W 3.21 0.12 -0.04", "W -3.21 0.12 -0.04", "S 0.00 -3.48 -1.58", "S 0.00 -3.45 1.46"]}], "lowest_neutral_shapes_of_the_search": [{"method": "r²SCAN+rVV10, roughly, in the small cell", "above_the_lowest_eV": 0.0, "net_spin_μB": 2, "structure": "One W lies 1.16 Å along the normal from a site of W, with 3 S at 2.26 Å, 1 Si at 2.32 Å and 6 W at 3.40 Å. From it, that site's other neighbours are 3 S at 3.57 Å. One Si lies 1.15 Å along the normal from a site of W, with 3 S at 2.13 Å and 1 W at 2.32 Å."}, {"method": "r²SCAN+rVV10, roughly, in the small cell", "above_the_lowest_eV": 0.38, "net_spin_μB": 0, "structure": "One W lies 1.16 Å along the normal and 0.58 Å sideways from a site of W, with 4 S at 2.26 (×2), 2.33 and 2.95 Å, 1 Si at 2.34 Å and 6 W at 2.95 (×2), 3.49 (×2) and 3.85 (×2) Å. From it, that site's other neighbours are 3 S at 3.51 (×2) and 3.83 Å. One Si lies 1.14 Å along the normal and 0.14 Å sideways from a site of W, with 3 S at 2.13 Å and 1 W at 2.34 Å."}, {"method": "r²SCAN+rVV10, roughly, in the small cell", "above_the_lowest_eV": 0.89, "net_spin_μB": 0, "structure": "One Si lies 1.20 Å from the sheet's middle plane, in a hollow, with 3 S at 2.05, 2.21 and 2.35 Å and 3 W at 2.28, 2.37 and 2.70 Å. Of the host's atoms, these have drawn apart: S–W from 2.41 to 3.71 Å."}, {"method": "r²SCAN+rVV10, roughly, in the small cell", "above_the_lowest_eV": 1.05, "net_spin_μB": 0, "structure": "One Si lies in the sheet's middle plane, in a hollow, with 3 W at 2.23 Å and 6 S at 2.41 (×4) and 2.42 (×2) Å."}], "the_same_neutral_atoms_as_another_defect": {"lower_by_eV": {"HSE06": 2.25, "r²SCAN+rVV10": 2.28}, "method": "HSE06", "net_spin_μB": 0, "structure": "One S lies 2.20 Å outwards and 0.08 Å sideways from a site of S, with 1 Si at 1.96 Å. From it, that site's other neighbours are 3 W at 4.17 and 4.21 (×2) Å. One Si lies 0.25 Å outwards and 0.21 Å sideways from a site of S, with 1 S at 1.96 Å and 3 W at 2.47 and 2.66 (×2) Å."}, "run_times": ["r²SCAN+rVV10 single point in our DFT code (48 atoms): 13 s on 4 vCPUs (AMD EPYC).", "r²SCAN+rVV10 rough relaxations of the search, up to eight in turn, in our DFT code, 20 runs (49 atoms): 42 to 2,467 s each on 4 vCPUs (AMD EPYC, Intel Xeon).", "relaxations with a learned potential, and not DFT (49 atoms): 12 s on one shared H100.", "relaxations with the learned potential PET-MAD, and not DFT (49 atoms): 192 s on 16 vCPUs (AMD EPYC).", "r²SCAN+rVV10 single point in our DFT code, 6 runs (108 to 109 atoms): 21 to 109 s each on 16 vCPUs (AMD EPYC, Intel Xeon).", "r²SCAN+rVV10 relaxation in our DFT code, 10 runs (109 atoms): 47 to 134 s each on 16 vCPUs (AMD EPYC, Intel Xeon).", "HSE06 single point in our DFT code (108 atoms): 15 s on one H200.", "HSE06 relaxation in our DFT code, 5 runs (109 atoms): 11 to 25 s each on one H200.", "HSE06 relaxation in our DFT code, 5 runs (109 atoms): 207 to 276 s each on 16 vCPUs (AMD EPYC, Intel Xeon).", "r²SCAN+rVV10 search for a lower electronic state in our DFT code, 5 runs (109 atoms): 174 to 624 s each on 16 vCPUs (AMD EPYC, Intel Xeon).", "HSE06 search for a lower electronic state in our DFT code, 5 runs (109 atoms): 28 to 61 s each on one H200.", "screened hybrid single point in our DFT code (108 atoms): 20 s on one H200.", "screened hybrid single point with a search for a lower electronic state in our DFT code, 4 runs (109 atoms): 30 to 80 s each on one H200.", "rev-vdW-DF2 single point in our DFT code (108 atoms): 19 s on 16 vCPUs (AMD EPYC).", "rev-vdW-DF2 relaxation with a search for a lower electronic state in our DFT code, 4 runs (109 atoms): 62 to 203 s each on 16 vCPUs (AMD EPYC, Intel Xeon).", "r²SCAN+rVV10 spin–orbit single point in our DFT code (108 atoms): 9 s on one H200.", "r²SCAN+rVV10 spin–orbit single point with a search for a lower electronic state in our DFT code, 4 runs (109 atoms): 13 to 27 s each on one H200."]}